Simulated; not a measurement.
{"series": "the reactions of one O vacancy (at O147, a vacancy of O) in a stack of amorphous Al₂O₃ on monolayer WSe₂, by the reagent", "what_changes": "the reagent", "about": "These values are gathered from the members' own records, and the series may have further members that aren't given here. A pair of members is compared in the methods that have both. The methods disagree on it if two put it in opposite orders, each by more than any stated margin, and it's otherwise too close to tell if one is within that margin. Signs are counted likewise. A percentage is null where the mean size is within the margin. Agreement between methods doesn't show that they're right.", "quantities": [{"quantity": "the barrier from the start, in eV", "methods_and_checks": [{"for": ["H that leaves"], "about": "Plane-wave PAW DFT, with waves that fade out about a cutoff of 510 eV and end at 561, the one k-point (¼, ¼, ¼) and 0.01 eV of Gaussian smearing. A learned potential proposed each route, and r²SCAN and HSE06 each relaxed its ends and its elastic band, unless a member's note says otherwise. The other hybrids are single points on HSE06's path, and the other functionals on r²SCAN's. Each member has its own lowest route, so the partner atoms can differ, as well as what the series changes. A route has a start and an end. Each is this route's own local minimum, with the reactants or the products side by side, and their lowest form can lie well under it. In this stack r²SCAN has rVV10 and HSE06 has D3(BJ), and the others have no dispersion. Against 10 measured activation energies of H₂'s reaction with dangling bonds and of the H's loss, with zero-point terms, HSE06 was 0.35 eV off on average (16% of their size). That missed our marks, but beat predicting no change between like cases. The others' mean misses were: HISS 0.36 eV (17%), r²SCAN 0.39 eV (18%). At the Si and Ge of a channel, its barriers counted from H₂ in the gas were on average 0.33 eV too low (21%), and its energies to free an H atom 0.48 eV too high (18%). Some of the measured barriers count from H₂ dissolved in the oxide, which could move that first error by 0.1 eV (6%) either way. Those are all in Si, SiGe, SiC or SiO₂, and no other material's, passivant's or step's energy was checked."}, {"for": ["H₂"], "about": "Plane-wave PAW DFT, with waves that fade out about a cutoff of 510 eV and end at 561, the one k-point (¼, ¼, ¼) and 0.01 eV of Gaussian smearing. A learned potential proposed each route, and r²SCAN and HSE06 each relaxed its ends and its elastic band, unless a member's note says otherwise. The other hybrids are single points on HSE06's path, and the other functionals on r²SCAN's. Each member has its own lowest route, so the partner atoms can differ, as well as what the series changes. A route has a start and an end. Each is this route's own local minimum, with the reactants or the products side by side, and their lowest form can lie well under it. A site alone was relaxed once from the clean stack's structure, with no search for lower forms. In this stack r²SCAN has rVV10 and HSE06 has D3(BJ), and the others have no dispersion. Against 10 measured activation energies of H₂'s reaction with dangling bonds and of the H's loss, with zero-point terms, HSE06 was 0.35 eV off on average (16% of their size). That missed our marks, but beat predicting no change between like cases. The others' mean misses were: HISS 0.36 eV (17%), r²SCAN 0.39 eV (18%). At the Si and Ge of a channel, its barriers counted from H₂ in the gas were on average 0.33 eV too low (21%), and its energies to free an H atom 0.48 eV too high (18%). Some of the measured barriers count from H₂ dissolved in the oxide, which could move that first error by 0.1 eV (6%) either way. Those are all in Si, SiGe, SiC or SiO₂, and no other material's, passivant's or step's energy was checked."}], "members": [{"member": "H that leaves", "note": "The step is H in the O vacancy → the vacancy + H on a nearby anion, in a cell of charge +1. In HSE06 and r²SCAN an atom over 5 Å away moves by over 0.4 Å between the ends, so the energies may include a change in the stack itself.", "HSE06": 1.48, "HISS": 1.6, "r²SCAN": 1.53}, {"member": "H₂", "note": "The step is the O vacancy + H₂ → 2 H on its cations. In HSE06 the program warned that an end may lie above its minimum, which would make the barrier from it too low. In HSE06 and r²SCAN an atom over 5 Å away moves by over 0.4 Å between the ends, so the energies may include a change in the stack itself.", "HSE06": 1.05, "HISS": 1.17, "r²SCAN": 0.93, "RPBE": 0.88}], "agreement": {"margin": 0.05, "all methods": {"on_each_member's_sign": {"agree": 2, "disagree": 0}, "on_each_pair's_order": {"agree": 1, "disagree": 0}}, "HISS against HSE06": {"on_each_member's_sign": {"agree": 2, "disagree": 0}, "on_each_pair's_order": {"agree": 1, "disagree": 0}, "mean_difference": 0.12, "mean_absolute_difference_as_percent_of_the_mean_size": 9.5, "mean_absolute_difference_in_changes_between_members_as_percent_of_their_mean_size": 0.0}, "r²SCAN against HSE06": {"on_each_member's_sign": {"agree": 2, "disagree": 0}, "on_each_pair's_order": {"agree": 1, "disagree": 0}, "mean_difference": -0.035, "mean_absolute_difference_as_percent_of_the_mean_size": 6.7, "mean_absolute_difference_in_changes_between_members_as_percent_of_their_mean_size": 39.5}}}, {"quantity": "the reverse barrier, in eV", "methods_and_checks": [{"for": ["H that leaves"], "about": "Plane-wave PAW DFT, with waves that fade out about a cutoff of 510 eV and end at 561, the one k-point (¼, ¼, ¼) and 0.01 eV of Gaussian smearing. A learned potential proposed each route, and r²SCAN and HSE06 each relaxed its ends and its elastic band, unless a member's note says otherwise. The other hybrids are single points on HSE06's path, and the other functionals on r²SCAN's. Each member has its own lowest route, so the partner atoms can differ, as well as what the series changes. A route has a start and an end. Each is this route's own local minimum, with the reactants or the products side by side, and their lowest form can lie well under it. In this stack r²SCAN has rVV10 and HSE06 has D3(BJ), and the others have no dispersion. Against 10 measured activation energies of H₂'s reaction with dangling bonds and of the H's loss, with zero-point terms, HSE06 was 0.35 eV off on average (16% of their size). That missed our marks, but beat predicting no change between like cases. The others' mean misses were: HISS 0.36 eV (17%), r²SCAN 0.39 eV (18%). At the Si and Ge of a channel, its barriers counted from H₂ in the gas were on average 0.33 eV too low (21%), and its energies to free an H atom 0.48 eV too high (18%). Some of the measured barriers count from H₂ dissolved in the oxide, which could move that first error by 0.1 eV (6%) either way. Those are all in Si, SiGe, SiC or SiO₂, and no other material's, passivant's or step's energy was checked."}, {"for": ["H₂"], "about": "Plane-wave PAW DFT, with waves that fade out about a cutoff of 510 eV and end at 561, the one k-point (¼, ¼, ¼) and 0.01 eV of Gaussian smearing. A learned potential proposed each route, and r²SCAN and HSE06 each relaxed its ends and its elastic band, unless a member's note says otherwise. The other hybrids are single points on HSE06's path, and the other functionals on r²SCAN's. Each member has its own lowest route, so the partner atoms can differ, as well as what the series changes. A route has a start and an end. Each is this route's own local minimum, with the reactants or the products side by side, and their lowest form can lie well under it. A site alone was relaxed once from the clean stack's structure, with no search for lower forms. In this stack r²SCAN has rVV10 and HSE06 has D3(BJ), and the others have no dispersion. Against 10 measured activation energies of H₂'s reaction with dangling bonds and of the H's loss, with zero-point terms, HSE06 was 0.35 eV off on average (16% of their size). That missed our marks, but beat predicting no change between like cases. The others' mean misses were: HISS 0.36 eV (17%), r²SCAN 0.39 eV (18%). At the Si and Ge of a channel, its barriers counted from H₂ in the gas were on average 0.33 eV too low (21%), and its energies to free an H atom 0.48 eV too high (18%). Some of the measured barriers count from H₂ dissolved in the oxide, which could move that first error by 0.1 eV (6%) either way. Those are all in Si, SiGe, SiC or SiO₂, and no other material's, passivant's or step's energy was checked."}], "members": [{"member": "H that leaves", "note": "The step is H in the O vacancy → the vacancy + H on a nearby anion, in a cell of charge +1. In HSE06 and r²SCAN an atom over 5 Å away moves by over 0.4 Å between the ends, so the energies may include a change in the stack itself.", "HSE06": 1.21, "HISS": 1.29, "r²SCAN": 1.04}, {"member": "H₂", "note": "The step is the O vacancy + H₂ → 2 H on its cations. In HSE06 the program warned that an end may lie above its minimum, which would make the barrier from it too low. In HSE06 and r²SCAN an atom over 5 Å away moves by over 0.4 Å between the ends, so the energies may include a change in the stack itself.", "HSE06": 1.77, "HISS": 1.91, "r²SCAN": 1.8, "RPBE": 1.72}], "agreement": {"margin": 0.05, "all methods": {"on_each_member's_sign": {"agree": 2, "disagree": 0}, "on_each_pair's_order": {"agree": 1, "disagree": 0}}, "HISS against HSE06": {"on_each_member's_sign": {"agree": 2, "disagree": 0}, "on_each_pair's_order": {"agree": 1, "disagree": 0}, "mean_difference": 0.11, "mean_absolute_difference_as_percent_of_the_mean_size": 7.4, "mean_absolute_difference_in_changes_between_members_as_percent_of_their_mean_size": 10.7}, "r²SCAN against HSE06": {"on_each_member's_sign": {"agree": 2, "disagree": 0}, "on_each_pair's_order": {"agree": 1, "disagree": 0}, "mean_difference": -0.07, "mean_absolute_difference_as_percent_of_the_mean_size": 6.7, "mean_absolute_difference_in_changes_between_members_as_percent_of_their_mean_size": 35.7}}}, {"quantity": "the reaction energy, in eV", "methods_and_checks": [{"for": ["H that leaves"], "about": "Plane-wave PAW DFT, with waves that fade out about a cutoff of 510 eV and end at 561, the one k-point (¼, ¼, ¼) and 0.01 eV of Gaussian smearing. A learned potential proposed each route, and r²SCAN and HSE06 each relaxed its ends and its elastic band, unless a member's note says otherwise. The other hybrids are single points on HSE06's path, and the other functionals on r²SCAN's. Each member has its own lowest route, so the partner atoms can differ, as well as what the series changes. A route has a start and an end. Each is this route's own local minimum, with the reactants or the products side by side, and their lowest form can lie well under it. In this stack r²SCAN has rVV10 and HSE06 has D3(BJ), and the others have no dispersion. Against 10 measured activation energies of H₂'s reaction with dangling bonds and of the H's loss, with zero-point terms, HSE06 was 0.35 eV off on average (16% of their size). That missed our marks, but beat predicting no change between like cases. The others' mean misses were: HISS 0.36 eV (17%), r²SCAN 0.39 eV (18%). At the Si and Ge of a channel, its barriers counted from H₂ in the gas were on average 0.33 eV too low (21%), and its energies to free an H atom 0.48 eV too high (18%). Some of the measured barriers count from H₂ dissolved in the oxide, which could move that first error by 0.1 eV (6%) either way. Those are all in Si, SiGe, SiC or SiO₂, and no other material's, passivant's or step's energy was checked."}, {"for": ["H₂"], "about": "Plane-wave PAW DFT, with waves that fade out about a cutoff of 510 eV and end at 561, the one k-point (¼, ¼, ¼) and 0.01 eV of Gaussian smearing. A learned potential proposed each route, and r²SCAN and HSE06 each relaxed its ends and its elastic band, unless a member's note says otherwise. The other hybrids are single points on HSE06's path, and the other functionals on r²SCAN's. Each member has its own lowest route, so the partner atoms can differ, as well as what the series changes. A route has a start and an end. Each is this route's own local minimum, with the reactants or the products side by side, and their lowest form can lie well under it. A site alone was relaxed once from the clean stack's structure, with no search for lower forms. In this stack r²SCAN has rVV10 and HSE06 has D3(BJ), and the others have no dispersion. Against 10 measured activation energies of H₂'s reaction with dangling bonds and of the H's loss, with zero-point terms, HSE06 was 0.35 eV off on average (16% of their size). That missed our marks, but beat predicting no change between like cases. The others' mean misses were: HISS 0.36 eV (17%), r²SCAN 0.39 eV (18%). At the Si and Ge of a channel, its barriers counted from H₂ in the gas were on average 0.33 eV too low (21%), and its energies to free an H atom 0.48 eV too high (18%). Some of the measured barriers count from H₂ dissolved in the oxide, which could move that first error by 0.1 eV (6%) either way. Those are all in Si, SiGe, SiC or SiO₂, and no other material's, passivant's or step's energy was checked."}], "members": [{"member": "H that leaves", "note": "The step is H in the O vacancy → the vacancy + H on a nearby anion, in a cell of charge +1. In HSE06 and r²SCAN an atom over 5 Å away moves by over 0.4 Å between the ends, so the energies may include a change in the stack itself.", "HSE06": 0.28, "HISS": 0.31, "r²SCAN": 0.49}, {"member": "H₂", "note": "The step is the O vacancy + H₂ → 2 H on its cations. In HSE06 the program warned that an end may lie above its minimum, which would make the barrier from it too low. In HSE06 and r²SCAN an atom over 5 Å away moves by over 0.4 Å between the ends, so the energies may include a change in the stack itself.", "HSE06": -0.72, "HISS": -0.74, "r²SCAN": -0.87, "RPBE": -0.85}], "agreement": {"margin": 0.05, "all methods": {"on_each_member's_sign": {"agree": 2, "disagree": 0}, "on_each_pair's_order": {"agree": 1, "disagree": 0}}, "HISS against HSE06": {"on_each_member's_sign": {"agree": 2, "disagree": 0}, "on_each_pair's_order": {"agree": 1, "disagree": 0}, "mean_difference": 0.005, "mean_absolute_difference_as_percent_of_the_mean_size": 5.0, "mean_absolute_difference_in_changes_between_members_as_percent_of_their_mean_size": 5.0}, "r²SCAN against HSE06": {"on_each_member's_sign": {"agree": 2, "disagree": 0}, "on_each_pair's_order": {"agree": 1, "disagree": 0}, "mean_difference": 0.03, "mean_absolute_difference_as_percent_of_the_mean_size": 36.0, "mean_absolute_difference_in_changes_between_members_as_percent_of_their_mean_size": 36.0}}}]}